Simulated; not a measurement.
{"formula": "Ag2PdF4", "space_group": "I4/mmm", "property": "lattice thermal conductivity", "of": {"temperature_K": 300}, "method": {"name": "the phonons' Boltzmann equation by relaxation times, with three-phonon and isotope scattering, and wave-like tunnelling between branches, on forces from r²SCAN", "program": "The DFT code and phono3py 4.13, with our own scripts for the force constants", "known_error": "In our tests near 300 K, some in PBEsol, crystals that were too anharmonic for this method or had imaginary modes came out at 0.3 to 4 times the measured value."}, "notes": ["The crystal is taken as perfectly ordered, and any mixing of its elements on one kind of site, as in a solid solution, would usually lower the conductivity, and greatly if their masses differ widely.", "Wavevectors q are in the reciprocal axes of the conventional cell.", "The remaining notes are on the crystal's structure and ground state.", "r²SCAN puts Cu's and Ag's filled d levels too high, so such a compound's gap is typically 1 to 2 eV too narrow, and can close."], "caution": "Some of these results are doubtful; see the notes after them.", "values": {"conductivity_W_per_m_K": null}, "structure": {"cell": {"a": 5.867, "c": 6.097}, "sites": [["Ag", "4d", 0, 0.5, 0.25], ["Pd", "2a", 0, 0, 0], ["F", "8h", 0.2377, 0.2377, 0]], "relaxed_in": "r²SCAN", "starting_structure": "a calculated one, made by putting other elements into a structure from the Materials Project or the Crystallography Open Database and relaxing it with the learned potential PET-OMat"}, "ground_state": {"method": "r²SCAN", "program": "dft", "energy_above_hull_meV_per_atom": 39, "magnetic_order": "none"}, "notes_on_the_results": {"notes": ["The conductivity isn't settled, since the fitted force constants give imaginary phonons, among them one of 10i cm⁻¹ at q = (1/2, 1/2, 0) (in the Brillouin zone of I4/mmm), moving the atoms mostly along c, with 51% of its kinetic energy on F and 49% on Ag, which may be the fit's error or a real instability.", "With the imaginary modes simply left out, phono3py gives 0.71 W/(m K) at 300 K, as a mean over directions, with principal values from 0.66 to 0.73. That is by relaxation times and tunnelling, and without four-phonon scattering. It may be far off, and counts as no value. In our test in DFT, five real crystals with modes of up to 110i cm⁻¹ came out at 0.3 to 1.9 times their measured conductivities.", "In its harmonic spectrum, by frozen waves, a mode at Γ or on the zone's boundary is too soft, beside the calculation's noise, to be sure of its frequency or that it's real.", "The remaining notes are on the crystal's structure and ground state.", "The crystal's relaxation moved far from the starting structure.", "The crystal's relaxation began in space group Cmce with 14 atoms in the primitive cell, and ended within 0.03 Å of the higher symmetry of space group I4/mmm.", "The crystal lies 39 meV per atom above another structure of this formula, one built by analogy with a form of Ag₂NiF₄, in space group P2_1/c."]}, "run_times": {"this_property": ["Drawing of randomly displaced supercells: 2 s on 4 vCPUs (Intel Xeon).", "r²SCAN single point, 85 runs: from 5 s (21 atoms, 16 k-points) to 72 s (35 atoms, 36 k-points) on 4 vCPUs, summing to 27 min.", "r²SCAN single point, 17 runs (35 atoms): from 6 s to 13 s (both of those: 16 k-points) on 16 vCPUs, summing to 2.5 min.", "r²SCAN DFPT permittivity and Born charges with their ground state (7 atoms, 192 k-points, further k-points of its own for the field's response): 11 s on 4 vCPUs (Intel Xeon 6975P-C).", "phono3py, harmonic phonons, after a fit of force constants to given forces (7 atoms, 1,458 q-points): 15 s on 16 vCPUs (Intel Xeon).", "phono3py, phonon Boltzmann transport by relaxation times with three-phonon scattering, after a fit of force constants to given forces (7 atoms, 1,458 q-points): 96 s on 16 vCPUs (Intel Xeon).", "Together these used 3.0 vCPU-hours."]}}